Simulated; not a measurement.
{"formula": "SrPd2Al10", "space_group": "Cmcm", "property": "Bader charges", "method": {"name": "r²SCAN, with Bader's analysis of the density", "program": "our DFT code", "known_error": "In our tests on over 100 crystals, our DFT code's and VASP's mean charges of an element differed by 0.01 e in the median, and by about 0.3 e at most, in perchlorates, where our DFT code's match a calculation with all the electrons."}, "notes": ["Sites are numbered by element in the order of the structure's list, and are given only where an element's atoms differ by 0.05 e or more.", "A Bader charge is not an oxidation state: in a salt it's usually smaller, and in an alloy it also counts how the atoms share the space.", "Our own script averages the atoms' charges, and gives any maximum of the density on a bond between two like atoms of a non-metal or metalloid to those atoms.", "Electrons between the atoms, as in an electride, count as an atom's unless the density has a maximum there."], "structure": {"cell": {"a": 9.164, "b": 10.411, "c": 9.296}, "sites": [["Sr", "4c", 0, 0.1228, 0.25], ["Pd", "8d", 0.25, 0.25, 0], ["Al", "8e", 0.2232, 0, 0], ["Al", "8f", 0, 0.1632, 0.6044], ["Al", "8f", 0, 0.3864, 0.0615], ["Al", "8g", 0.143, 0.6211, 0.25], ["Al", "8g", 0.2352, 0.3699, 0.25]], "relaxed_in": "r²SCAN", "starting_structure": "a calculated one from the Alexandria database"}, "values": {"mean_charges_e": {"Sr": 1.24, "Pd": -2.81, "Al": 0.44}, "charges_of_unlike_sites_e": {"Al1": 0.62, "Al2": 0.4, "Al3": 0.38, "Al4": 0.35, "Al5": 0.44}, "mean_basin_volumes_Å3": {"Sr": 17.6, "Pd": 28.1, "Al": 14.8}}, "ground_state": {"method": "r²SCAN", "program": "our DFT code", "energy_above_hull_meV_per_atom": 31, "magnetic_order": "none"}, "run_times": {"this_property": ["Our DFT code, r²SCAN single point with Bader charges (26 atoms, 192 k-points): 48 s on 16 vCPUs (AMD EPYC)."]}}